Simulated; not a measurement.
{"formula": "Rb5Hg3F12", "space_group": "P-62m", "property": "relaxed structure and formation energy", "method": {"name": "r²SCAN", "program": "dft", "known_error": "On oxides and halides in our tests, it missed measured formation enthalpies by 0.07 eV per atom and volumes by 1% on average. Its competing phases and elements may have used any of our builds. Put on one zero, their energies agreed within 0.13 meV per atom in nine of ten, but about one magnetic run in fifty ended in another state."}, "notes": ["A learned potential took the relaxation's first steps, and DFT finished it. No distortion of lower symmetry was looked for, except any that an order of spins or orbitals brings, so the crystal may be unstable against one.", "The values with spin–orbit coupling rest on a further run, with no atom moved and the spins started along c. All the others leave it out.", "The hull is built from a list of measured and predicted phases of these elements, in the same method. Most of those were relaxed by a learned potential and then loosely by DFT, which in a few left the potential's cell as it was.", "The states at the Fermi level are averaged over about 0.1 eV.", "A label such as Rb1 counts that element's sites, in the structure's order.", "The formation energy is relative to bcc Rb, solid Hg and F₂ molecules.", "Our list of phases has no other structure of this formula, so none was compared.", "Without a U, r²SCAN can turn an insulating oxide or halide with moments into a metal.", "r²SCAN can give a metal moments that are too large, or that the real one lacks, and can choose the wrong order."], "caution": "Some of these results are doubtful; see the notes after them.", "structure": {"cell": {"a": 10.978, "c": 3.767}, "sites": [["Rb", "2c", "1/3", "2/3", 0], ["Rb", "3f", 0.2785, 0, 0], ["Hg", "3g", 0.6574, 0, 0.5], ["F", "3f", 0.5287, 0, 0], ["F", "3f", 0.788, 0, 0], ["F", "6k", 0.2188, 0.4431, 0.5]], "relaxed_in": "r²SCAN", "before_relaxation": {"source": "a calculated one from the Alexandria database", "space_group": "P-62m", "cell": {"a": 11.194, "c": 3.824}, "sites": [["Rb", "2c", "1/3", "2/3", 0], ["Rb", "3f", 0.2785, 0, 0], ["Hg", "3g", 0.6587, 0, 0.5], ["F", "3f", 0.5293, 0, 0], ["F", "3f", 0.7905, 0, 0], ["F", "6k", 0.218, 0.4427, 0.5]]}}, "values": {"formation_energy_eV_per_atom": -2.245, "energy_above_hull_meV_per_atom": 3, "cohesive_energy_eV_per_atom": 3.03, "band_gap_eV": 0.0, "states_at_fermi_level_per_eV_per_atom": 0.39, "unenhanced_sommerfeld_coefficient_mJ_per_K2_per_mol_of_atoms": 0.93, "density_g_per_cm3": 5.31, "volume_Å3_per_atom": 19.66, "magnetic_order": "ferromagnetic", "kind_of_order_is_decided_in_this_method": false, "net_moment_μB_per_formula_unit": 1.0, "formation_energy_with_spin_orbit_eV_per_atom": -2.243, "band_gap_with_spin_orbit_eV": 0.0, "states_at_fermi_level_with_spin_orbit_per_eV_per_atom": 0.41, "dimensions_of_bonding": 3, "is_polar": false, "nearest_neighbours_Å": {"Hg–F": 2.14, "Rb–F": 2.75}, "neighbours": {"Rb1": "9 F (6 at 2.84 and 3 at 3.18 Å)", "Rb2": "7 F (1 at 2.75, 2 at 2.77 and 4 at 2.87 Å)", "Hg": "6 F (2 at 2.14, 2 at 2.35 and 2 at 2.37 Å)", "F1": "2 Hg at 2.35 Å (106° apart) and 3 Rb (1 at 2.75 and 2 at 3.18 Å)", "F2": "2 Hg at 2.37 Å (105° apart) and 2 Rb at 2.77 Å", "F3": "1 Hg at 2.14 Å and 4 Rb (2 at 2.84 and 2 at 2.87 Å)"}, "shortest_distances_of_other_pairs_Å": {"Rb–Rb": 3.77, "Hg–Hg": 3.77, "Rb–Hg": 3.94}, "lowest_mixture_of_other_formulas": [{"formula": "RbHgF3", "space_group": "Pnma", "share_of_atoms": 0.417, "formation_energy_eV_per_atom": -2.174, "structure_is_by_analogy": true}, {"formula": "Rb2HgF5", "space_group": "C2/c", "share_of_atoms": 0.4, "formation_energy_eV_per_atom": -2.179, "structure_is_by_analogy": true}, {"formula": "Rb4HgF6", "space_group": "R-3c", "share_of_atoms": 0.183, "formation_energy_eV_per_atom": -2.569, "structure_is_from": "Alexandria"}], "energy_above_that_mixture_meV_per_atom": 3}, "notes_on_the_results": {"notes": ["Through its 6 F, Hg shares edges with 2 Hg. That count leaves out Rb.", "The RbHgF₃ in the mixture lies 11 meV per atom below a measured form, which is in space group Pm-3m (COD 1527534).", "The relaxed crystal is itself among the listed phases, one from Alexandria.", "The magnetic order is undecided, since a rougher run with opposed spins, which are slight within the atomic spheres, ended near or below parallel spins and wasn't followed up."]}, "run_times": {"relaxation_and_ground_state": ["The learned potential PET-MAD, first guess at the structure, which DFT may not use (20 atoms): 20 s on 4 vCPUs (AMD EPYC).", "r²SCAN single point, 4 runs (20 atoms): from 14 s (72 k-points, light settings) to 25 s (72 k-points, spin-polarised, light settings) on 4 vCPUs (AMD EPYC), summing to 75 s.", "r²SCAN single point, 8 runs: from 8 s (20 atoms, 128 k-points, spin-polarised, light settings) to 75 s (40 atoms, 64 k-points, spin-polarised, light settings) on 16 vCPUs, summing to 4.4 min.", "r²SCAN relaxation (20 atoms, 160 k-points, spin-polarised, 5 steps): 37 s on 16 vCPUs (Intel Xeon).", "r²SCAN single point with band energies, 2 runs (20 atoms, 325 k-points, spin-polarised): 39 s (bands at 75 k-points) and 47 s (bands at 12 k-points) on 16 vCPUs.", "r²SCAN single point with density of states (20 atoms, 72 k-points, 576-point k-mesh for the density of states, spin-polarised): 35 s on 16 vCPUs (Intel Xeon).", "r²SCAN+SOC single point with density of states (20 atoms, 72 k-points, 576-point k-mesh for the density of states): 1.8 min on 16 vCPUs (Intel Xeon).", "Together these used 2.5 vCPU-hours."]}}